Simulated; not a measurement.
{"formula": "Ce2NCl3", "space_group": "Ibam", "property": "orbital make-up of the electronic states", "method": {"name": "r²SCAN+U (U = 1 eV on Ce), with Löwdin's projections of the states", "program": "dft", "known_error": "We haven't tested it with a U on an f shell, and without a U another choice of orbitals often changes a share by 10 to 60% of itself, and typically moves a centre by 0.1 eV, or by 0.3 for an early metal's d and 0.7 for a metal's p."}, "notes": ["The DFT code projects the states on free atoms' orbitals, made orthogonal by Löwdin's method, and our own script averages over energy, so counts and shares are approximate.", "A shell's centre is the mean energy of the middle 80% of its filled states, over all its element's atoms, and its marks are the means around their 10% and 90% points. Its count includes its share of the bonds, so a formally empty shell has one too.", "What a shell has below the lowest energy that is counted, as in the 2s bands of N, O and F, is left out, so its count can be short.", "Energies are from the valence-band top, and states are counted down to −12 eV. A shell may have gaps between its marks, so its centre is a mean and needn't be a level. Weight in a distant band can pull a mark far out, and the centre too.", "The U lowers the filled states of the shell that it acts on and raises the empty ones, so these figures depend on its size.", "The shares of the highest filled and the lowest empty state are means over any states that are degenerate with them. Those within 0.3 eV can differ, since a flatter band nearby can outweigh that state.", "The rest of the states lies in shells that aren't named, such as most elements' outer s, or in no orbital, as between the atoms. Most metals' empty p shells aren't projected on, so their neighbours' counts and shares take in part of that weight.", "The d shell of Ce is wide enough to take in part of the neighbours' states, so its weight in the filled states can be too high.", "These states are calculated without spin–orbit coupling, which would split Ce 4f.", "The remaining notes are on the crystal's structure and ground state.", "In our tests on UO₂, CeO₂ and CeF₃, the gap in r²SCAN+U was about 1 to 3 eV too narrow (against the measured gaps in Chen and Kaltsoyannis, J. Phys. Chem. C 126, 11426, 2022; Lukens et al., Chemical Science, 2023; and Itoh et al., Journal of Luminescence, 2009).", "r²SCAN+U can choose the wrong magnetic order, or give one to a crystal that really has none."], "caution": "The crystal's structure or ground state is in some doubt; see the notes after the results.", "structure": {"cell": {"a": 6.892, "b": 13.721, "c": 6.112}, "sites": [["Ce", "8j", 0.1756, 0.0935, 0], ["N", "4a", 0, 0, 0.25], ["Cl", "4b", 0.5, 0, 0.25], ["Cl", "8j", 0.1851, 0.8021, 0]], "relaxed_in": "r²SCAN+U (U = 1 eV on Ce)", "starting_structure": "a measured one from the Crystallography Open Database"}, "values": {"filled_shells": {"Ce 5d": {"electrons_per_atom": 1.3, "centre_eV": -3.48, "lower_mark_eV": -6.0, "upper_mark_eV": -1.9}, "Ce 4f": {"electrons_per_atom": 1.2, "centre_eV": -0.21, "lower_mark_eV": -2.3, "upper_mark_eV": 0.0}, "N 2p": {"electrons_per_atom": 3.9, "centre_eV": -2.05, "lower_mark_eV": -2.9, "upper_mark_eV": -1.8}, "Cl 3p": {"electrons_per_atom": 5.4, "centre_eV": -4.28, "lower_mark_eV": -5.3, "upper_mark_eV": -3.1}}, "shares_within_0.3_eV_of_the_valence_band_top_percent": {"Ce 4f": 99, "Cl 3p": 1, "Ce 5d": 1}, "shares_within_0.3_eV_of_the_conduction_band_bottom_percent": {"Ce 4f": 93, "Ce 5d": 6, "Cl 3p": 1, "the rest": 1}, "shares_of_the_highest_filled_state_percent": {"Ce 4f": 98, "Cl 3p": 1}, "shares_of_the_lowest_empty_state_percent": {"Ce 4f": 91, "Ce 5d": 8, "the rest": 1}}, "ground_state": {"method": "r²SCAN+U", "program": "dft", "energy_above_hull_meV_per_atom": 0, "magnetic_order": "antiferromagnetic", "kind_of_order_is_decided_in_this_method": false}, "notes_on_the_results": {"notes": ["The remaining notes are on the crystal's structure and ground state.", "The magnetic order is undecided, since the lowest states are too close to rank with confidence.", "The gap depends on the order: in r²SCAN+U and on the same k-points, another state, with a net moment of 1.0 μB per formula unit, has a gap that is 0.13 eV narrower.", "The electrons with a U may settle in several states, and this is the lowest that a search found in this cell."]}, "run_times": {"this_property": ["r²SCAN+U single point with density of states (12 atoms, 5×5×5 k-mesh, 10×10×10 k-mesh for the density of states, spin-polarised): 96 s on 16 vCPUs (AMD EPYC)."]}}